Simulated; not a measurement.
{"formula": "Sc6RhAl2", "space_group": "P-62m", "property": "electric field gradients and quadrupole couplings", "method": {"name": "r²SCAN", "program": "dft", "known_error": "In our tests on 74 crystals, none a known magnet or with a U, 83 quadrupole couplings lay typically 10% from the measured ones, but small ones can be far off, and in four salts with nearly degenerate d orbitals Fe's Mössbauer splittings were mostly 1.6 to 3 times too large."}, "notes": ["The gradients are for atoms at rest. Vzz is the tensor's principal value of largest size. A coupling is the size of eQVzz/h, for the isotope's tabulated quadrupole moment Q (Stone, IAEA, INDC(NDS)-0833, 2021). A site's number counts its element's sites in the structure's order.", "The gradients are those of the magnetic state, whose order, uneven filling of the orbitals or slight distortion can give a site a gradient or an asymmetry that the structure's symmetry forbids. Where it makes a site's atoms differ, the largest is given. An NQR line leaves out the hyperfine field of that order, which would split it.", "The remaining notes are on the crystal's structure and ground state.", "r²SCAN can give a metal moments that are too large, or that the real one lacks, and can choose the wrong order."], "caution": "Some of these results are doubtful; see the notes after them.", "values": {"sites": {"Sc1": {"Vzz_1e21_V_per_m2": -2.11, "asymmetry": 0.24, "isotope": "45Sc", "quadrupole_coupling_size_MHz": 11.2, "highest_NQR_line_MHz": 2.39}, "Sc2": {"Vzz_1e21_V_per_m2": 1.35, "asymmetry": 0.92, "isotope": "45Sc", "quadrupole_coupling_size_MHz": 7.18, "highest_NQR_line_MHz": 1.4}, "Rh": {"Vzz_1e21_V_per_m2": 13.9, "asymmetry": 0.0}, "Al": {"Vzz_1e21_V_per_m2": 3.37, "asymmetry": 0.0, "Vzz_axis": "along c", "isotope": "27Al", "quadrupole_coupling_size_MHz": 11.9, "highest_NQR_line_MHz": 3.58}}}, "structure": {"cell": {"a": 8.018, "c": 3.465}, "sites": [["Sc", "3f", 0.3969, 0, 0], ["Sc", "3g", 0.7499, 0, 0.5], ["Rh", "1a", 0, 0, 0], ["Al", "2d", "1/3", "2/3", 0.5]], "relaxed_in": "r²SCAN", "starting_structure": "a calculated one from the Alexandria database"}, "ground_state": {"method": "r²SCAN", "program": "dft", "energy_above_hull_meV_per_atom": 40, "magnetic_order": "ferromagnetic"}, "notes_on_the_results": {"notes": ["By Löwdin's projections, Al's p orbital along the axis of Vzz holds 0.76 electrons, and the two across it 1.05 each on average. These counts move charge from anions to cations, so they compare only between sites with like neighbours, and to about 0.03 electron. In our tests such counts followed large changes of a gradient, but not always those of about 10%.", "At Sc1, Sc2 and Rh, a coarser mesh of k-points may change the gradient by up to a quarter, or by 0.04 × 10²¹ V/m² where it is small.", "Where the asymmetry is near 1, Vzz's sign and axis say little."]}, "run_times": {"this_property": ["r²SCAN single point with electric field gradients, 2 runs (9 atoms, spin-polarised): 49 s (1,152 k-points) and 84 s (2,400 k-points) on 16 vCPUs (AMD EPYC).", "r²SCAN single point (9 atoms, 504 k-points, spin-polarised): 1.9 min on 4 vCPUs (AMD EPYC).", "Together these used 43 vCPU-minutes."]}}